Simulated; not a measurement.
{"formula": "LiGaO2", "space_group": "Pna2_1", "property": "surface energy and band edges", "of": {"face": "(0 1 1)", "terminations": ["Li, with O at 0.45 Å beneath it as cut", "O, with Ga at 0.38 Å beneath it as cut"]}, "method": {"name": "r²SCAN on a slab", "program": "our DFT code"}, "notes": ["The cut breaks 13.8 Li–O (1.98 Å) and 4.6 Ga–O (1.85 Å) bonds per nm², for the two new faces together.", "The slab's two sides differ, so its energy and stress are their means, and any pair of numbers is in the order of the terminations.", "The slab is bare and stoichiometric. A learned potential (PET-OMat) chose its cut.", "The remaining notes are on the crystal's structure and ground state.", "The gap in r²SCAN is typically 20 to 30% too narrow, by our tests."], "caution": "Some of these results are doubtful; see the notes after them.", "values": {"mean_surface_energy_J_per_m2": null, "ionisation_energy_eV": null, "electron_affinity_eV": null}, "structure": {"cell": {"a": 5.395, "b": 6.351, "c": 5.008}, "sites": [["Li", "4a", 0.0821, 0.1244, 0], ["Ga", "4a", 0.0827, 0.6261, -0.0043], ["O", "4a", 0.0699, 0.6133, 0.6259], ["O", "4a", 0.0912, 0.1375, 0.6052]], "relaxed_in": "r²SCAN", "starting_structure": "a measured one from the Crystallography Open Database", "slab": {"atoms": 80, "thickness_A": 19.7, "surface_cell": {"a": 5.39, "b": 8.09, "gamma": 90.0}}}, "ground_state": {"method": "r²SCAN", "program": "our DFT code", "energy_above_hull_meV_per_atom": 0, "magnetic_order": "none"}, "notes_on_the_results": {"notes": ["As cut, the slab has an electric field inside, from a polar cut or from charge that passes between its sides, and it wasn't relaxed. Another termination of this face needn't have one. Such a field tilts a slab's levels, and makes its energy depend on its thickness. So its figures are unreliable, and none is given as a value.", "The remaining notes are on the crystal's structure and ground state.", "Only estimates put some other structures of this formula higher, so one may still be lower. They rest partly on a stored DFT result in ABINIT's r²SCAN, shifted by a fit to the scale of our DFT code's r²SCAN, and partly on a structure that a learned potential relaxed, and DFT didn't."], "on_the_method": {"known_error": "None applies, since it gives no value."}}, "run_times": {"this_property": ["The learned potential PET-OMat, first guess at the structure, which DFT may not use (16 atoms): 9 s on 4 vCPUs (AMD EPYC).", "The learned potential PET-OMat, screening and relaxations of candidate slabs, 4 runs (at most 128 atoms): from 47 s (1 face) to 10 min (13 faces) on 16 vCPUs (AMD EPYC), summing to 16 min.", "Our DFT code, r²SCAN relaxation in a fixed cell, 2 runs (32 atoms, 12 k-points, cell with vacuum): 31 s (4 steps) and 31 s (5 steps) on 4 vCPUs (AMD EPYC).", "Our DFT code, r²SCAN single point, 5 runs: from 7 s (16 atoms, 4×4×4 k-mesh) to 44 s (32 atoms, 16 k-points, cell with vacuum) on 4 vCPUs, summing to 97 s.", "Our DFT code, r²SCAN single point (32 atoms, 672 k-points): 6 s on one H100 GPU.", "Our DFT code, r²SCAN relaxation in a fixed cell, 6 runs (cell with vacuum): from 13 s (32 atoms, 12 k-points, 5 steps) to 34 s (80 atoms, 8 k-points, 5 steps) on 16 vCPUs (AMD EPYC), summing to 2.1 min.", "Our DFT code, r²SCAN single point, 12 runs: from 14 s (48 atoms, 12 k-points, cell with vacuum) to 9.3 min (160 atoms, 42 k-points, cell with vacuum) on 16 vCPUs (AMD EPYC), summing to 18 min.", "Our DFT code, r²SCAN single point, 7 runs: from 10 s (16 atoms, 72 k-points) to 38 s (32 atoms, 16 k-points, cell with vacuum) on 4 vCPUs, summing to 2.7 min.", "Our DFT code, r²SCAN single point with band energies, 4 runs (cell with vacuum): from 31 s (48 atoms, 16 k-points, bands at 28 k-points) to 78 s (80 atoms, 12 k-points, bands at 22 k-points) on 16 vCPUs (AMD EPYC), summing to 3.1 min.", "Our DFT code, r²SCAN single point with band energies, 2 runs (16 atoms, bands at 1 k-point): 7 s (36 k-points) and 8 s (54 k-points) on 4 vCPUs.", "Our DFT code, HSE06 single point with band energies (16 atoms, 36 k-points, bands at 1 k-point): 15 s on 16 vCPUs (AMD EPYC).", "Our DFT code, HSE06 single point, 4 runs (cell with vacuum): from 25 s (32 atoms, 6 k-points) to 56 s (48 atoms, 6 k-points) on 16 vCPUs (AMD EPYC), summing to 2.4 min.", "Together these used 12 vCPU-hours and 6 s of an H100.", "These runs were for 8 cuts of its faces together."]}}